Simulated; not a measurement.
{"formula": "Nd2AlGe6", "space_group": "C2/m", "property": "surface energy and work function", "of": {"face": "(1 1 0)", "terminations": ["2 Ge, with 2 Ge at 0.83 Å beneath it as cut", "Ge, with Nd at 0.09 Å beneath it as cut"]}, "method": {"name": "r²SCAN on a slab", "program": "our DFT code", "known_error": "In our r²SCAN tests, work functions were 0.2 eV too low on average and up to 0.7 (37 faces of 16 crystals), and five elements' mean surface energies within 21% of measurement; compounds' are untested."}, "notes": ["The surface stress is rough: in our test on one face of a metal, it went from 0.8 to 1.9 N/m with the mesh and the thickness.", "The cut breaks 15.6 Nd–Ge (3.14 to 3.23 Å), 4.7 Ge–Ge (2.53 to 2.55 Å), 3.1 Al–Ge (2.57 to 2.65 Å) and 3.1 Nd–Al (3.34 Å) bonds per nm², for the two new faces together.", "The slab's two sides differ, so its energy and stress are their means, and any pair of numbers is in the order of the terminations.", "The slab is bare and stoichiometric. A learned potential (PET-OMat) chose its cut and starting positions, from which r²SCAN relaxed it, with its middle held. A reconstruction may have been missed, and no other thickness was tried.", "The remaining notes are on the crystal's structure and ground state.", "Nd is calculated as trivalent, with its 4f electrons held in the core, so their moment and levels are left out. Its PAW file is pslibrary's, regenerated with an added f projector that was set by agreement with VASP."], "values": {"mean_surface_energy_J_per_m2": 0.87, "work_function_eV": [4.45, 3.75], "mean_tensile_surface_stress_averaged_over_directions_N_per_m": 1.1, "outer_atoms_move_out_from_slab_middle_A": [{"Ge": {"least": -0.55, "greatest": -0.06}}, {"Ge": -0.08}]}, "structure": {"cell": {"a": 8.342, "b": 8.725, "c": 10.712, "beta": 101.71}, "sites": [["Nd", "8j", 0.0873, 0.2474, 0.3365], ["Al", "4i", 0.1988, 0, 0.8044], ["Ge", "4i", 0.0706, 0, 0.1137], ["Ge", "4i", 0.1457, 0, 0.5627], ["Ge", "4i", 0.3631, 0, 0.418], ["Ge", "4i", 0.4898, 0, 0.1143], ["Ge", "8j", 0.2191, 0.288, 0.8859]], "relaxed_in": "r²SCAN", "starting_structure": "a calculated one from the Materials Project", "slab": {"atoms": 36, "thickness_A": 11.9, "surface_cell": {"a": 6.04, "b": 10.71, "gamma": 98.1}}}, "ground_state": {"method": "r²SCAN", "program": "our DFT code", "energy_above_hull_meV_per_atom": 21, "magnetic_order_without_4f_moments": "none"}, "notes_on_the_results": {"notes": ["Another cut of this face gives 0.93 J/m², as the mean of its two sides.", "Another cut of this face gives 0.95 J/m²."]}, "run_times": {"this_property": ["The learned potential PET-OMat, first guess at the structure, which DFT may not use (18 atoms): 13 s on 4 vCPUs (AMD EPYC).", "The learned potential PET-OMat, screening and relaxations of candidate slabs, 3 runs (at most 112 atoms): from 88 s (1 face) to 5.8 min (14 faces) on 16 vCPUs, summing to 9.9 min.", "Our DFT code, r²SCAN relaxation in a fixed cell, 6 runs (cell with vacuum): from 25 s (18 atoms, 36 k-points, 6 steps) to 3.3 min (72 atoms, 12 k-points, 8 steps) on 16 vCPUs (AMD EPYC), summing to 9.3 min.", "Our DFT code, r²SCAN single point, 10 runs: from 13 s (18 atoms, 81 k-points, cell with vacuum) to 4.8 min (72 atoms, 27 k-points, cell with vacuum) on 16 vCPUs, summing to 22 min.", "Together these used 11 vCPU-hours.", "These runs were for 6 cuts of its faces together."]}}